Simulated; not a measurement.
{"material": "amorphous Sc₀.₆Ti₀.₄O₁.₇ on SiGe", "family": "amorphous insulators on silicon, germanium and other cubic channels", "design": {"channel": "SiGe", "host": "Sc", "guest": "Ti", "share": 0.4, "nitrogen": 0}, "what": "one periodic stack of amorphous Sc₀.₆Ti₀.₄O₁.₇ and SiGe(001), with two interfaces", "formula": "Sc28Ti19Ge44O96Si44", "method": "A stack is periodic, with two abrupt interfaces on SiGe(001), and has no native oxide, interlayer, hydrogen or fixed charge. The insulator has just enough extra anions to take the electrons of the faces' cut bonds. The channel is an unstrained, ordered cell of eight atoms, and not a random alloy. The insulator was melted and quenched between the faces by the learned potential PET-MAD, with every mass set to 25 u, under restraints that keep the channel whole, its back bonds free of anions, the anions apart and the film unpolarised. Then r²SCAN relaxed it for up to about eight steps at one k-point, with the channel's inner planes held, and lined up the two sides by the potentials at their atoms. The insulator's edges are medians over 6 cells of the glass alone, which PET-MAD quenched and r²SCAN relaxed. They are from PBE0 with 1/ε∞ of exact exchange, in one snapshot of PET-MAD's zero-point and 300 K vibrations. The channel's edges are HSE06's at r²SCAN's lattice, with the valence edge raised as spin–orbit coupling raises r²SCAN's. The code is our DFT code, but for the channel's lattice and spin–orbit shift and the glass's ε∞, which are VASP's.", "check_against_measurements": {"summary": "This method failed its check, against internal photoemission from one group on 12 channels and photoemission from seven groups on silicon. Between channels, a change in the insulator's conduction edge over the channel's valence edge was 0.68 eV off (root mean square), where 0.5 was allowed and predicting no change gives 0.70. A change of insulator was 0.69 eV off for electrons, against 0.64, and 0.87 for holes, against 0.92. Without silica, both were about twice as far off as predicting no change. Against internal photoemission, the conduction edges of insulators other than silica lay 0.5 eV too low on silicon, on average, and 0.5 eV too high on germanium. Barriers for holes were 0.7 eV too high on average, and Al₂O₃'s and HfO₂'s on silicon 0.9 to 2.3 eV too high. Nine of the alloy channels weren't compared, SiGe among them. The channel's gap, which the barrier for electrons subtracts, is unchecked, as are the density, the permittivity and the bonds.", "properties": {}}, "caveats": ["The potential feels no long-range field, and it sets where the ions near the interface end up, and so the interface's dipole. Melting eight pairs again in r²SCAN moved their mean barriers by up to 0.7 eV, and the standard errors leave that out.", "A stack has a gap if r²SCAN gives it over 0.3 eV at its one k-point. The others are averaged in, and the mean is unsound if they are the majority.", "By our own rule, a cell is partly crystallised if its cations' strongest Bragg peak is over half a perfect crystal's. Glassy ones have 0.15 to 0.4 of it, and some lie between.", "The hybrid's gaps of these glasses can miss those of real films by about 2 eV either way. Silica's is 9.9 eV against a measured 8.9 (Afanas'ev and Stesmans, 2000)."], "this_stack": {"electron_barrier_ev": 1.077, "hole_barrier_ev": 3.275, "r2scan_gap_at_one_k_point_ev": 0.269}, "mean_of_all_stacks": {"electron_barrier_ev": 1.162, "hole_barrier_ev": 3.19, "percent_with_a_gap": 60.0}, "partly_crystallised": false, "strongest_bragg_peak_of_the_cations": 0.176, "mean_atom_of_the_channel_faces": {"bonds_to_insulator_anions": 2.0, "bonds_to_insulator_cations": 0.0, "bonds_along_the_face": 0.0, "share_with_under_four_bonds": 0.062}, "largest_force_left_ev_angstrom": 0.486, "quench_ps": 14.1, "structure_from_learned_potential": {"lattice_angstrom": [[11.106, 0.0, 0.0], [0.0, 11.106, 0.0], [0.0, 0.0, 32.403]], "sites_fractional": [["Si", 0.0186, 0.03, 0.4223], ["Ge", 0.2427, 0.231, 0.4233], ["Si", 0.0018, 0.4648, 0.4353], ["Ge", 0.2632, 0.7709, 0.4287], ["Si", 0.4732, 0.9875, 0.4291], ["Ge", 0.766, 0.272, 0.4328], ["Si", 0.5002, 0.5299, 0.4337], ["Ge", 0.7283, 0.723, 0.4291], ["Si", 0.1231, 0.3754, 0.3843], ["Ge", 0.3861, 0.1221, 0.381], ["Si", 0.1166, 0.876, 0.3849], ["Ge", 0.3792, 0.6315, 0.3849], ["Si", 0.6136, 0.385, 0.3905], ["Ge", 0.8743, 0.1375, 0.3838], ["Si", 0.6204, 0.8774, 0.3888], ["Ge", 0.8889, 0.6145, 0.391], ["Si", 0.0052, 0.2523, 0.3411], ["Ge", 0.2458, 0.9984, 0.342], ["Si", 0.9998, 0.7452, 0.3442], ["Ge", 0.2492, 0.504, 0.3436], ["Si", 0.5091, 0.2556, 0.3434], ["Ge", 0.746, 0.0017, 0.3447], ["Si", 0.5049, 0.7545, 0.3428], ["Ge", 0.7486, 0.5009, 0.3458], ["Si", 0.1223, 0.125, 0.2999], ["Ge", 0.3778, 0.375, 0.2999], ["Si", 0.1223, 0.625, 0.2999], ["Ge", 0.3778, 0.875, 0.2999], ["Si", 0.6223, 0.125, 0.2999], ["Ge", 0.8778, 0.375, 0.2999], ["Si", 0.6223, 0.625, 0.2999], ["Ge", 0.8778, 0.875, 0.2999], ["Si", 0.0027, 0.0, 0.2571], ["Ge", 0.2472, 0.25, 0.2571], ["Si", 0.0027, 0.5, 0.2571], ["Ge", 0.2472, 0.75, 0.2571], ["Si", 0.5027, 0.0, 0.2571], ["Ge", 0.7472, 0.25, 0.2571], ["Si", 0.5027, 0.5, 0.2571], ["Ge", 0.7472, 0.75, 0.2571], ["Si", 0.1223, 0.375, 0.2142], ["Ge", 0.3778, 0.125, 0.2142], ["Si", 0.1223, 0.875, 0.2142], ["Ge", 0.3778, 0.625, 0.2142], ["Si", 0.6223, 0.375, 0.2142], ["Ge", 0.8778, 0.125, 0.2142], ["Si", 0.6223, 0.875, 0.2142], ["Ge", 0.8778, 0.625, 0.2142], ["Si", 0.0027, 0.25, 0.1714], ["Ge", 0.2472, 0.0, 0.1714], ["Si", 0.0027, 0.75, 0.1714], ["Ge", 0.2472, 0.5, 0.1714], ["Si", 0.5027, 0.25, 0.1714], ["Ge", 0.7472, 0.0, 0.1714], ["Si", 0.5027, 0.75, 0.1714], ["Ge", 0.7472, 0.5, 0.1714], ["Si", 0.1223, 0.125, 0.1285], ["Ge", 0.3778, 0.375, 0.1285], ["Si", 0.1223, 0.625, 0.1285], ["Ge", 0.3778, 0.875, 0.1285], ["Si", 0.6223, 0.125, 0.1285], ["Ge", 0.8778, 0.375, 0.1285], ["Si", 0.6223, 0.625, 0.1285], ["Ge", 0.8778, 0.875, 0.1285], ["Si", 0.0022, 0.0017, 0.0851], ["Ge", 0.2456, 0.2486, 0.0845], ["Si", 0.0057, 0.4989, 0.0838], ["Ge", 0.245, 0.7511, 0.0831], ["Si", 0.5049, 0.0005, 0.0846], ["Ge", 0.7539, 0.2427, 0.0842], ["Si", 0.5098, 0.4966, 0.0855], ["Ge", 0.7453, 0.7529, 0.0867], ["Si", 0.1212, 0.3689, 0.0382], ["Ge", 0.387, 0.1331, 0.043], ["Si", 0.1218, 0.8835, 0.0398], ["Ge", 0.3875, 0.6258, 0.0441], ["Si", 0.6368, 0.3761, 0.0416], ["Ge", 0.8974, 0.137, 0.0391], ["Si", 0.6249, 0.8756, 0.0413], ["Ge", 0.8861, 0.639, 0.0458], ["Si", 0.0576, 0.2494, 0.9785], ["Ge", 0.2498, 0.0217, 0.9988], ["Si", 0.979, 0.7778, 0.9986], ["Ge", 0.2851, 0.4779, 0.0012], ["Si", 0.5003, 0.2682, 0.9999], ["Ge", 0.7689, 0.9877, 0.9977], ["Si", 0.5301, 0.7247, 0.0014], ["Ge", 0.7548, 0.5276, 0.9999], ["Ti", 0.8334, 0.6205, 0.8997], ["O", 0.0475, 0.3985, 0.7719], ["O", 0.2077, 0.8599, 0.7849], ["O", 0.3143, 0.0875, 0.7028], ["O", 0.2309, 0.3244, 0.7211], ["Ti", 0.3286, 0.7421, 0.6402], ["O", 0.6782, 0.7468, 0.7958], ["O", 0.5339, 0.1631, 0.7427], ["Sc", 0.8266, 0.8398, 0.8183], ["O", 0.4903, 0.0855, 0.8728], ["Sc", 0.1928, 0.5255, 0.6024], ["O", 0.5684, 0.4787, 0.7998], ["Sc", 0.0027, 0.4697, 0.8298], ["O", 0.1238, 0.3319, 0.8383], ["O", 0.0773, 0.6661, 0.7278], ["O", 0.3158, 0.9817, 0.9523], ["O", 0.915, 0.699, 0.6706], ["O", 0.2867, 0.128, 0.8164], ["O", 0.547, 0.9463, 0.5503], ["O", 0.2895, 0.4221, 0.5572], ["Sc", 0.192, 0.8027, 0.5369], ["Ti", 0.9658, 0.1347, 0.907], ["Sc", 0.7189, 0.1469, 0.7307], ["Sc", 0.6789, 0.3873, 0.8416], ["O", 0.2041, 0.3475, 0.633], ["O", 0.3608, 0.5716, 0.6325], ["O", 0.3271, 0.2423, 0.9112], ["O", 0.3731, 0.8862, 0.4385], ["O", 0.4008, 0.1627, 0.5594], ["O", 0.7968, 0.9476, 0.5557], ["O", 0.5587, 0.1975, 0.9618], ["O", 0.7189, 0.0079, 0.944], ["O", 0.2942, 0.98, 0.5258], ["O", 0.462, 0.9392, 0.7919], ["O", 0.9534, 0.9953, 0.8145], ["Ti", 0.363, 0.1169, 0.5061], ["O", 0.2353, 0.5195, 0.9517], ["O", 0.7214, 0.3345, 0.7389], ["Sc", 0.2087, 0.2656, 0.7839], ["O", 0.2674, 0.8264, 0.6865], ["Ti", 0.2462, 0.2322, 0.6753], ["O", 0.9134, 0.8308, 0.7604], ["O", 0.2503, 0.535, 0.7669], ["O", 0.8078, 0.399, 0.6285], ["O", 0.7374, 0.999, 0.776], ["O", 0.5029, 0.0101, 0.6227], ["Sc", 0.0541, 0.5297, 0.9441], ["O", 0.4736, 0.7723, 0.9583], ["O", 0.6945, 0.6253, 0.6471], ["O", 0.8416, 0.5252, 0.9525], ["O", 0.8866, 0.1701, 0.6313], ["Ti", 0.8568, 0.5711, 0.6299], ["O", 0.3361, 0.6846, 0.8154], ["O", 0.9323, 0.1962, 0.9589], ["O", 0.0154, 0.8359, 0.5433], ["O", 0.6524, 0.1908, 0.6718], ["O", 0.9643, 0.3802, 0.7015], ["Ti", 0.1967, 0.3105, 0.8892], ["O", 0.8597, 0.6589, 0.586], ["O", 0.0962, 0.4931, 0.471], ["O", 0.1961, 0.6322, 0.551], ["O", 0.2868, 0.2344, 0.4765], ["Sc", 0.0854, 0.7903, 0.6729], ["O", 0.8413, 0.5593, 0.7508], ["O", 0.5573, 0.3836, 0.6179], ["O", 0.5014, 0.5678, 0.9002], ["Ti", 0.5443, 0.7169, 0.9106], ["O", 0.8312, 0.1882, 0.8795], ["Ti", 0.9662, 0.059, 0.6604], ["Sc", 0.3839, 0.3209, 0.5959], ["Sc", 0.4705, 0.1309, 0.81], ["O", 0.7851, 0.7769, 0.475], ["O", 0.4879, 0.8078, 0.8683], ["Sc", 0.4394, 0.4041, 0.9142], ["O", 0.87, 0.8632, 0.9799], ["O", 0.0339, 0.6979, 0.9621], ["O", 0.406, 0.4993, 0.4695], ["Sc", 0.1429, 0.0146, 0.8263], ["Ti", 0.3755, 0.8411, 0.83], ["O", 0.2652, 0.9226, 0.8614], ["Ti", 0.8963, 0.697, 0.7279], ["Ti", 0.6898, 0.2785, 0.626], ["O", 0.6253, 0.6194, 0.9873], ["O", 0.1532, 0.1412, 0.9797], ["O", 0.1686, 0.6939, 0.6314], ["O", 0.728, 0.8844, 0.6275], ["Ti", 0.9596, 0.0116, 0.7539], ["O", 0.9588, 0.9909, 0.4646], ["O", 0.95, 0.9774, 0.9099], ["O", 0.4106, 0.3776, 0.9806], ["Sc", 0.8935, 0.8335, 0.5934], ["Sc", 0.6259, 0.1517, 0.9069], ["O", 0.9889, 0.5394, 0.8886], ["O", 0.3261, 0.8396, 0.5921], ["Ti", 0.1804, 0.6841, 0.7822], ["Sc", 0.5357, 0.5428, 0.6553], ["Sc", 0.6634, 0.5954, 0.7599], ["O", 0.6126, 0.6175, 0.4455], ["O", 0.8822, 0.7677, 0.8721], ["Sc", 0.1202, 0.4728, 0.724], ["O", 0.311, 0.4324, 0.8689], ["O", 0.7108, 0.7416, 0.7188], ["Sc", 0.6137, 0.883, 0.7597], ["Sc", 0.3246, 0.0606, 0.8996], ["O", 0.6443, 0.2145, 0.8167], ["O", 0.7454, 0.9609, 0.861], ["O", 0.2301, 0.7261, 0.4796], ["Ti", 0.8045, 0.8938, 0.9076], ["O", 0.5877, 0.9352, 0.7002], ["O", 0.886, 0.3805, 0.445], ["O", 0.0606, 0.9436, 0.71], ["O", 0.5465, 0.5063, 0.7163], ["Sc", 0.2503, 0.5247, 0.5047], ["O", 0.8471, 0.3872, 0.8119], ["O", 0.5878, 0.3281, 0.8909], ["O", 0.1321, 0.1168, 0.4302], ["O", 0.8612, 0.0458, 0.7053], ["O", 0.4968, 0.7378, 0.6588], ["O", 0.0895, 0.3345, 0.9354], ["O", 0.4879, 0.0691, 0.4707], ["Sc", 0.2281, 0.96, 0.7317], ["Sc", 0.7982, 0.1175, 0.8228], ["O", 0.397, 0.2278, 0.6502], ["Ti", 0.6467, 0.7963, 0.6682], ["O", 0.0159, 0.4987, 0.6241], ["Sc", 0.5359, 0.3509, 0.7508], ["Sc", 0.9881, 0.327, 0.6436], ["O", 0.7494, 0.5449, 0.8644], ["Sc", 0.3761, 0.4981, 0.8152], ["O", 0.0045, 0.9177, 0.6323], ["O", 0.3884, 0.3251, 0.7893], ["Ti", 0.8811, 0.3537, 0.7549], ["Ti", 0.6652, 0.9992, 0.5868], ["Sc", 0.8843, 0.8887, 0.5045], ["O", 0.1246, 0.1358, 0.8825], ["O", 0.0923, 0.1648, 0.6665], ["O", 0.711, 0.7441, 0.9188], ["O", 0.6756, 0.1626, 0.5856], ["O", 0.1121, 0.0899, 0.7663], ["O", 0.0643, 0.6368, 0.8134], ["Sc", 0.4887, 0.0922, 0.6816], ["O", 0.8823, 0.1842, 0.7663], ["Ti", 0.412, 0.9805, 0.5772]]}, "structure_after_r2scan": {"lattice_angstrom": [[11.106, 0.0, 0.0], [0.0, 11.106, 0.0], [0.0, 0.0, 32.403]], "sites_fractional": [["Si", 0.013, 0.0274, 0.4223], ["Ge", 0.2388, 0.2234, 0.4241], ["Si", 0.0031, 0.46, 0.4357], ["Ge", 0.2593, 0.764, 0.4297], ["Si", 0.4703, 0.977, 0.4278], ["Ge", 0.7653, 0.2677, 0.4449], ["Si", 0.5005, 0.5201, 0.4348], ["Ge", 0.7253, 0.7168, 0.4299], ["Si", 0.122, 0.3696, 0.3847], ["Ge", 0.3849, 0.1192, 0.3813], ["Si", 0.1148, 0.8722, 0.3846], ["Ge", 0.3759, 0.6243, 0.385], ["Si", 0.6202, 0.3735, 0.391], ["Ge", 0.8622, 0.142, 0.3856], ["Si", 0.6207, 0.8712, 0.3887], ["Ge", 0.8868, 0.611, 0.3916], ["Si", 0.9999, 0.2468, 0.3424], ["Ge", 0.2441, 0.9962, 0.3425], ["Si", 0.9969, 0.7425, 0.3442], ["Ge", 0.2461, 0.499, 0.3434], ["Si", 0.5076, 0.2545, 0.3436], ["Ge", 0.7456, 0.9995, 0.3448], ["Si", 0.5019, 0.7502, 0.3437], ["Ge", 0.7465, 0.4965, 0.3465], ["Si", 0.1223, 0.125, 0.2999], ["Ge", 0.3778, 0.375, 0.2999], ["Si", 0.1223, 0.625, 0.2999], ["Ge", 0.3778, 0.875, 0.2999], ["Si", 0.6223, 0.125, 0.2999], ["Ge", 0.8778, 0.375, 0.2999], ["Si", 0.6223, 0.625, 0.2999], ["Ge", 0.8778, 0.875, 0.2999], ["Si", 0.0027, 0.0, 0.2571], ["Ge", 0.2472, 0.25, 0.2571], ["Si", 0.0027, 0.5, 0.2571], ["Ge", 0.2472, 0.75, 0.2571], ["Si", 0.5027, 0.0, 0.2571], ["Ge", 0.7472, 0.25, 0.2571], ["Si", 0.5027, 0.5, 0.2571], ["Ge", 0.7472, 0.75, 0.2571], ["Si", 0.1223, 0.375, 0.2142], ["Ge", 0.3778, 0.125, 0.2142], ["Si", 0.1223, 0.875, 0.2142], ["Ge", 0.3778, 0.625, 0.2142], ["Si", 0.6223, 0.375, 0.2142], ["Ge", 0.8778, 0.125, 0.2142], ["Si", 0.6223, 0.875, 0.2142], ["Ge", 0.8778, 0.625, 0.2142], ["Si", 0.0027, 0.25, 0.1714], ["Ge", 0.2472, 0.0, 0.1714], ["Si", 0.0027, 0.75, 0.1714], ["Ge", 0.2472, 0.5, 0.1714], ["Si", 0.5027, 0.25, 0.1714], ["Ge", 0.7472, 0.0, 0.1714], ["Si", 0.5027, 0.75, 0.1714], ["Ge", 0.7472, 0.5, 0.1714], ["Si", 0.1223, 0.125, 0.1285], ["Ge", 0.3778, 0.375, 0.1285], ["Si", 0.1223, 0.625, 0.1285], ["Ge", 0.3778, 0.875, 0.1285], ["Si", 0.6223, 0.125, 0.1285], ["Ge", 0.8778, 0.375, 0.1285], ["Si", 0.6223, 0.625, 0.1285], ["Ge", 0.8778, 0.875, 0.1285], ["Si", 0.9997, 0.003, 0.0842], ["Ge", 0.2454, 0.2487, 0.0846], ["Si", 0.0053, 0.4986, 0.0846], ["Ge", 0.2436, 0.7523, 0.084], ["Si", 0.5036, 0.0015, 0.0858], ["Ge", 0.7526, 0.2436, 0.084], ["Si", 0.5081, 0.498, 0.0861], ["Ge", 0.7456, 0.7528, 0.0872], ["Si", 0.1204, 0.371, 0.0384], ["Ge", 0.3851, 0.1294, 0.0428], ["Si", 0.1181, 0.8798, 0.0393], ["Ge", 0.3856, 0.6283, 0.0455], ["Si", 0.6328, 0.3759, 0.0416], ["Ge", 0.8954, 0.1398, 0.0374], ["Si", 0.624, 0.8791, 0.0429], ["Ge", 0.8859, 0.6366, 0.0462], ["Si", 0.0569, 0.2464, 0.98], ["Ge", 0.247, 0.0171, 0.9996], ["Si", 0.9727, 0.7756, 0.9983], ["Ge", 0.2786, 0.4852, 0.0035], ["Si", 0.4913, 0.2719, 0.001], ["Ge", 0.7662, 0.9877, 0.999], ["Si", 0.5293, 0.7284, 0.0046], ["Ge", 0.752, 0.5265, 0.0015], ["Ti", 0.8269, 0.6072, 0.8991], ["O", 0.0433, 0.3784, 0.7712], ["O", 0.1979, 0.8411, 0.7836], ["O", 0.3053, 0.0697, 0.7001], ["O", 0.2293, 0.2938, 0.7253], ["Ti", 0.3189, 0.7244, 0.6408], ["O", 0.6638, 0.7336, 0.7954], ["O", 0.522, 0.1478, 0.7415], ["Sc", 0.8115, 0.8255, 0.818], ["O", 0.4862, 0.072, 0.8731], ["Sc", 0.1866, 0.507, 0.6043], ["O", 0.5584, 0.465, 0.7996], ["Sc", 0.001, 0.4553, 0.8294], ["O", 0.1302, 0.328, 0.8392], ["O", 0.0685, 0.6444, 0.7271], ["O", 0.3085, 0.9757, 0.9522], ["O", 0.9055, 0.6787, 0.6708], ["O", 0.279, 0.1065, 0.8179], ["O", 0.5425, 0.9176, 0.5503], ["O", 0.2863, 0.3974, 0.5626], ["Sc", 0.1878, 0.7846, 0.5372], ["Ti", 0.9596, 0.1196, 0.9052], ["Sc", 0.7069, 0.1313, 0.731], ["Sc", 0.6772, 0.3746, 0.8392], ["O", 0.1677, 0.3614, 0.6508], ["O", 0.352, 0.5568, 0.6342], ["O", 0.3239, 0.2259, 0.9112], ["O", 0.366, 0.8814, 0.4393], ["O", 0.4067, 0.1388, 0.5553], ["O", 0.7923, 0.9379, 0.555], ["O", 0.5445, 0.2184, 0.9582], ["O", 0.7123, 0.0041, 0.9448], ["O", 0.2882, 0.9602, 0.5262], ["O", 0.4549, 0.9214, 0.7933], ["O", 0.944, 0.977, 0.8137], ["Ti", 0.3579, 0.0966, 0.5035], ["O", 0.2227, 0.5411, 0.9571], ["O", 0.7137, 0.3171, 0.7403], ["Sc", 0.2013, 0.2455, 0.7861], ["O", 0.2563, 0.8072, 0.6873], ["Ti", 0.2325, 0.2179, 0.6754], ["O", 0.902, 0.8121, 0.7598], ["O", 0.2456, 0.515, 0.7653], ["O", 0.7979, 0.3871, 0.6307], ["O", 0.7262, 0.9823, 0.7759], ["O", 0.4914, 0.9975, 0.6207], ["Sc", 0.0496, 0.5303, 0.9445], ["O", 0.4738, 0.7728, 0.9608], ["O", 0.6828, 0.6138, 0.6468], ["O", 0.8325, 0.5186, 0.9529], ["O", 0.8681, 0.1599, 0.6332], ["Ti", 0.8478, 0.5579, 0.6283], ["O", 0.3304, 0.6652, 0.814], ["O", 0.9385, 0.1941, 0.9549], ["O", 0.0112, 0.8219, 0.5436], ["O", 0.6404, 0.1765, 0.6718], ["O", 0.953, 0.3689, 0.7023], ["Ti", 0.1993, 0.3065, 0.8912], ["O", 0.8443, 0.6489, 0.5852], ["O", 0.0991, 0.4853, 0.4717], ["O", 0.1986, 0.6128, 0.5521], ["O", 0.2842, 0.223, 0.4779], ["Sc", 0.0743, 0.7728, 0.6728], ["O", 0.8282, 0.5451, 0.7532], ["O", 0.5572, 0.3667, 0.6181], ["O", 0.5081, 0.5469, 0.9134], ["Ti", 0.5412, 0.7004, 0.9154], ["O", 0.822, 0.1725, 0.8783], ["Ti", 0.9532, 0.0445, 0.6599], ["Sc", 0.4072, 0.2954, 0.5896], ["Sc", 0.4636, 0.1139, 0.8106], ["O", 0.781, 0.7678, 0.4766], ["O", 0.4804, 0.7788, 0.8701], ["Sc", 0.4502, 0.3771, 0.9176], ["O", 0.8624, 0.8622, 0.982], ["O", 0.0152, 0.6986, 0.9592], ["O", 0.4083, 0.4881, 0.4714], ["Sc", 0.136, 0.9901, 0.8258], ["Ti", 0.3733, 0.8191, 0.8312], ["O", 0.2608, 0.902, 0.8612], ["Ti", 0.8925, 0.6757, 0.7286], ["Ti", 0.6904, 0.2577, 0.6265], ["O", 0.6274, 0.626, 0.9915], ["O", 0.1539, 0.1397, 0.9818], ["O", 0.158, 0.676, 0.6319], ["O", 0.718, 0.8714, 0.6264], ["Ti", 0.9517, 0.9948, 0.7536], ["O", 0.9543, 0.9835, 0.4644], ["O", 0.943, 0.9615, 0.9101], ["O", 0.3957, 0.3768, 0.9829], ["Sc", 0.8856, 0.8203, 0.5917], ["Sc", 0.6223, 0.1396, 0.907], ["O", 0.9799, 0.5268, 0.8879], ["O", 0.3183, 0.82, 0.5923], ["Ti", 0.1761, 0.6653, 0.78], ["Sc", 0.5272, 0.5255, 0.6551], ["Sc", 0.6504, 0.5834, 0.7592], ["O", 0.6086, 0.6127, 0.446], ["O", 0.8712, 0.7559, 0.8711], ["Sc", 0.122, 0.444, 0.7206], ["O", 0.3164, 0.4249, 0.8741], ["O", 0.6964, 0.7277, 0.7184], ["Sc", 0.6019, 0.8682, 0.7579], ["Sc", 0.3167, 0.0459, 0.8985], ["O", 0.6373, 0.2003, 0.813], ["O", 0.7349, 0.9479, 0.8611], ["O", 0.2298, 0.7137, 0.4805], ["Ti", 0.7959, 0.8828, 0.908], ["O", 0.5765, 0.9243, 0.699], ["O", 0.8883, 0.3791, 0.4481], ["O", 0.0514, 0.9276, 0.71], ["O", 0.5375, 0.4869, 0.716], ["Sc", 0.2506, 0.5089, 0.5056], ["O", 0.847, 0.3678, 0.8126], ["O", 0.5887, 0.3108, 0.8867], ["O", 0.1261, 0.1125, 0.4327], ["O", 0.8522, 0.0309, 0.7052], ["O", 0.4856, 0.7234, 0.66], ["O", 0.1012, 0.3371, 0.9384], ["O", 0.4874, 0.0549, 0.4704], ["Sc", 0.22, 0.9436, 0.7309], ["Sc", 0.7893, 0.1028, 0.8218], ["O", 0.3717, 0.217, 0.6442], ["Ti", 0.6375, 0.7783, 0.6671], ["O", 0.9998, 0.4844, 0.6182], ["Sc", 0.5276, 0.3337, 0.7517], ["Sc", 0.9757, 0.3177, 0.6442], ["O", 0.7397, 0.533, 0.8639], ["Sc", 0.3676, 0.4788, 0.816], ["O", 0.991, 0.902, 0.6329], ["O", 0.3825, 0.305, 0.7927], ["Ti", 0.8758, 0.3362, 0.7553], ["Ti", 0.6575, 0.9819, 0.5856], ["Sc", 0.8828, 0.8797, 0.504], ["O", 0.1151, 0.1237, 0.882], ["O", 0.0821, 0.1472, 0.6634], ["O", 0.707, 0.7344, 0.9205], ["O", 0.6637, 0.147, 0.5852], ["O", 0.105, 0.0709, 0.767], ["O", 0.0624, 0.6211, 0.8126], ["Sc", 0.4781, 0.0762, 0.6794], ["O", 0.8762, 0.1663, 0.7657], ["Ti", 0.4056, 0.9573, 0.575]]}, "definitions": "The barrier for holes is the channel's valence edge less the insulator's, and that for electrons is the insulator's conduction edge less the channel's. By our own rule, the glass's valence edge passes over one filled level for every 20 anions, which in oxides usually puts it 0.2 to 0.7 eV under the highest, and with nitrogen can put it further. Its conduction edge passes over up to as many empty levels that are spread over fewer than ten atoms.", "run_times": ["r²SCAN and HSE06 on the channel's crystal in our DFT code (8 atoms): 40 s on 16 vCPUs (AMD EPYC).", "melt, quench and vibrations of the glass with PET-MAD, 6 runs (108 atoms): 1,281 to 2,616 s each on 4 vCPUs (AMD EPYC, Intel Xeon).", "r²SCAN relaxation of the glass in our DFT code, 6 runs (108 atoms): 129 to 663 s each on 16 vCPUs (AMD EPYC, Intel Xeon).", "levels of the glass in our DFT code, once with HSE06 and twice with dielectric-dependent PBE0, 6 runs (108 atoms): 391 to 522 s each on 16 vCPUs (AMD EPYC, Intel Xeon).", "melt and quench of the insulator on the channel with PET-MAD, 10 runs (231 atoms): 591 to 1,131 s each on 16 vCPUs (AMD EPYC, Intel Xeon).", "r²SCAN relaxation of the stack in our DFT code, 10 runs (231 atoms): 208 to 783 s each on 16 vCPUs (AMD EPYC, Intel Xeon)."]}